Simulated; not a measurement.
{"formula": "YSb3Se6", "space_group": "P2_1/m", "property": "effective masses", "method": {"name": "r²SCAN+rVV10 without spin–orbit coupling or phonons, as the bare bands' conductivity masses, averaged over each edge's carriers at 300 K", "program": "The DFT code and BoltzTraP2 26.3.1", "known_error": "In our tests against HSE06 with spin–orbit coupling, r²SCAN's mean masses were 8% off for the electrons of 12 semiconductors and 13% off for the holes of nine, which were mostly too light."}, "notes": ["A carrier's mass is the harmonic mean over directions.", "The distance to the next band is the least at one k-point, among the states within 0.1 eV of the edge.", "Spin–orbit coupling on its heavy atoms can change the masses markedly.", "Coordinates of k are in the reciprocal axes of the conventional cell.", "The remaining notes are on the crystal's structure and ground state.", "Without spin–orbit coupling, a narrow gap in r²SCAN+rVV10 of a compound of Sb, Te, Hg or Tl can be too wide as well as too narrow."], "structure": {"cell": {"a": 11.84, "b": 3.966, "c": 12.062, "beta": 101.63}, "sites": [["Y", "2e", 0.185, 0.25, 0.0266], ["Sb", "2e", 0.3383, 0.25, 0.4181], ["Sb", "2e", 0.5887, 0.25, 0.1595], ["Sb", "2e", 0.9723, 0.25, 0.7025], ["Se", "2e", 0.1207, 0.25, 0.452], ["Se", "2e", 0.2583, 0.25, 0.7934], ["Se", "2e", 0.6133, 0.25, 0.432], ["Se", "2e", 0.622, 0.25, 0.9529], ["Se", "2e", 0.7849, 0.25, 0.7837], ["Se", "2e", 0.9623, 0.25, 0.1083]], "relaxed_in": "r²SCAN+rVV10", "starting_structure": "a calculated one from the Alexandria database"}, "values": {"electron_mass_mₑ": 0.4, "electron_masses_by_direction_mₑ": {"along b": 0.24, "at 17° from the normal to the ab plane": 0.34, "at 17° from a": 2.3}, "electron_density_of_states_mass_mₑ": 0.6, "effective_density_of_conduction_states_at_300_K_per_cm3": 1.2e+19, "conduction_bottom_at": "zone-boundary point k = (0.5, 0, 0)", "distance_to_the_next_conduction_band_eV": 0.42, "hole_mass_mₑ": 1.1, "hole_masses_by_direction_mₑ": {"at 4° from [101]": 0.85, "along b": 0.88, "at 3° from [10−1]": 2.4}, "hole_density_of_states_mass_mₑ": 1.7, "effective_density_of_valence_states_at_300_K_per_cm3": 5.5e+19, "valence_top_at": "near k = (0.17, 0, 0.33)", "distance_to_the_next_valence_band_eV": 0.23}, "ground_state": {"method": "r²SCAN+rVV10", "program": "dft", "energy_above_hull_meV_per_atom": 12, "magnetic_order": "none"}, "run_times": {"this_property": ["r²SCAN+rVV10 single point with band energies, 7 runs (20 atoms, 40 k-points): from 10 s (bands at 1 k-point) to 64 s (bands at 320 k-points) on 16 vCPUs (AMD EPYC), summing to 4.9 min.", "BoltzTraP2, band interpolation and Boltzmann transport (20 atoms, 6 bands, 685 irreducible k-points): 18 s on 4 vCPUs (AMD EPYC).", "Together these used 80 vCPU-minutes."]}}